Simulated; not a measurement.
{"formula": "Ti3Ir", "space_group": "Pm-3n", "property": "sound speeds, the Debye temperature, and rough estimates of the thermal conductivity", "method": {"name": "Christoffel's equation for sound, starting from the crystal as relaxed in optB86b-vdW", "program": "VASP 6.6.1", "in_general": "The elastic constants, from strained cells in the ground state's own method, give the speeds and the Debye temperature. Cahill's model gives the conductivity of a glass, and Slack's formula a rough one for the crystal, with no scattering calculated and the anharmonicity guessed from Poisson's ratio. In our test on 51 measured crystals, with r²SCAN's elastic constants, Slack's was typically off by a factor of 2.6, either way. The ground state's own program gives the stresses. Our own scripts fit the elastic constants to them, and apply the published formulas."}, "structure": {"cell": {"a": 4.978}, "sites": [["Ti", "6c", 0.25, 0, 0.5], ["Ir", "2a", 0, 0, 0]], "relaxed_in": "optB86b-vdW", "starting_structure": "a measured one from the Crystallography Open Database"}, "values": {"longitudinal_sound_speed_of_a_polycrystal_in_km/s": null, "shear_sound_speed_of_a_polycrystal_in_km/s": null, "Debye_mean_of_the_sound_speeds_in_km/s": null, "highest_sound_speed_in_any_direction_in_km/s": null, "lowest_sound_speed_in_any_direction_in_km/s": null, "acoustic_impedance_of_a_polycrystal_in_MRayl": null, "Debye_temperature_from_the_elastic_constants_in_K": null, "least_lattice_thermal_conductivity_at_300_K_by_Cahill's_model_in_W/(m_K)": null, "lattice_thermal_conductivity_at_300_K_by_Slack's_formula_in_W/(m_K)": null}, "notes_on_the_results": {"notes": ["Sound, from the elastic constants by VASP's optB86b-vdW: not settled. Two cells with opposite strains lie on average 0.88 meV per atom lower than they would if their stress were linear in the strain, so the stresses give no reliable elastic constants. That happens where a strain of that size tips the atoms towards another arrangement."]}, "run_times": {"this_calculation": ["The learned potential PET-OMat, finite-difference Hessian to precondition DFT's relaxation, 3 runs (8 atoms): 1 to 11 s each on 4 vCPUs, summing to 22 s.", "VASP, optB86b-vdW relaxation in a fixed cell for the elastic constants, 3 runs (8 atoms, 14×14×14 k-mesh): from 3.2 min (1 step) to 50 min (6 steps) on 16 vCPUs, summing to 77 min.", "VASP, optB86b-vdW single point for the elastic constants (8 atoms, 14×14×14 k-mesh): 2.2 min on 16 vCPUs (AMD EPYC).", "Together these used 21 vCPU-hours."]}}